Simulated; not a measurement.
{"formula": "CdCr2O4", "space_group": "Fd-3m", "property": "the optical frequencies, with the atoms that move in each", "method": {"name": "lattice dynamics at Γ, starting from the crystal as relaxed in LAK", "program": "VASP 6.6.1", "run_in": "LAK", "as_run": ["VASP calculated the vibrations at Γ from displacements in LAK, for the relaxed crystal, in its magnetic order."], "in_general": "The harmonic frequencies at the zone centre of the primitive cell are calculated in the ground state's own method and magnetic order, for a metal or an insulator. They leave out the longitudinal shift, anharmonicity and the rest of the zone, so they can't show that a crystal is stable. Against 15 or more crystals' measurements, r²SCAN's and HSE06's highest frequency was typically 2 or 3% off, more if soft. Our DFT code gives the force constants, or VASP the forces on displaced atoms, from which our own scripts take them. The scripts impose the crystal's symmetry and the acoustic sum rule, and find the modes."}, "notes": ["VASP calculated the vibrations at Γ from displacements in LAK, for the relaxed crystal, in its magnetic order."], "structure": {"origin_choice": 2, "cell": {"a": 8.704}, "sites": [["Cd", "8a", 0.125, 0.125, 0.125], ["Cr", "16d", 0.5, 0.5, 0.5], ["O", "32e", 0.2688, 0.2688, 0.2688]], "relaxed_in": "LAK", "starting_structure": "a measured one from the Crystallography Open Database"}, "values": {"lowest_optical_vibration_at_Γ_in_cm⁻¹": 133, "highest_vibration_at_Γ_without_the_longitudinal_shift_in_cm⁻¹": 689}, "notes_on_the_results": {"notes": ["Optical vibrations at Γ in cm⁻¹, each with the element that has the largest share of its kinetic energy: 133 (×3, 97% Cd), 155 (×3, 53% Cd), 203 (×3, 76% Cr), 311 (×2, 100% Cr), 367 (×3, 85% Cr), 394 (×3, 100% O), 413 (×3, 76% O), 440 (×2, 100% O), 453 (×3, 67% O), 467 (99% Cr), 468 (×2, 100% O), 486 (×3, 98% O), 590 (×3, 85% O), 591 (×3, 99% O), 662 (99% O), 689 (100% O). In a polar crystal these are the transverse frequencies.", "Each element's frequency in cm⁻¹, if one of its atoms moved in every primitive cell, all in step, with the other atoms held, as a root mean square over sites and directions: Cd 159, Cr 334 and O 487. The root mean square of all the frequencies at Γ, with the three acoustic ones as zero, is 414 cm⁻¹."]}, "run_times": {"this_calculation": ["VASP, LAK forces in one displaced cell for Γ phonons, 6 runs (14 atoms, 5×5×5 k-mesh, spin-polarised): 5.6 to 8.0 min each on 16 vCPUs, summing to 41 min."]}}